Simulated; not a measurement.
{"formula": "Sr2RhAs", "space_group": "P2_1/m", "property": "optical response and colour of a metal", "method": {"name": "r²SCAN+rVV10", "program": "dft", "known_error": "In our tests on 21 metals, its reflectance near 633 nm missed the measured one by 4 percentage points in the median, but by 19 to 28 in copper, TiN and AuAl₂, and in an earlier test by 38 in VN."}, "notes": ["The spectrum is that of independent particles, without local fields or spin–orbit coupling. The free electrons' damping isn't calculated, but taken as 0.1 eV. The transitions between bands are smeared by 0.1 eV, and their lifetimes, which would smooth peaks and dips, are left out.", "A reflectance is a flat surface's at normal incidence, and the colour is that of its mirror reflection in daylight. They and ε are means over polarisations. The film is free-standing and has that mean ε, and the sunlight is AM1.5G. The sphere is far smaller than the wavelength, and a value for a range is a mean over photon energy."], "caution": "The crystal's structure or ground state is in some doubt; see the notes after the results.", "values": {"unscreened_plasma_energy_of_free_electrons_eV": null, "polarisation_of_plasmon_and_onset": "none, as they are those of the mean ε", "lowest_plasmon_eV": null, "interband_onset_eV": null, "reflectance_percent": {"450 nm": 37, "550 nm": 44, "633 nm": 45, "650 nm": 46}, "permittivity_at_633_nm": {"ε1": 4.0, "ε2": 13}, "interband_ε2": {"0.5 eV": 11, "0.75 eV": 8.5, "1 eV": 5.8, "1.25 eV": 9.2, "1.5 eV": 18, "2 eV": 12, "3 eV": 8.5, "5 eV": 6.8}, "colour_CIELAB": {"L*": 72, "a*": -3, "b*": 6, "C*": 7}, "sunlight_absorbed_by_an_opaque_piece_percent": 58, "daylight_through_a_10_nm_film_percent": 34, "width_of_hyperbolic_range_eV": 0.0, "absorption_of_a_small_sphere_in_water_um2_per_um3": {"400 to 700 nm": 19, "700 to 1350 nm": 3.2}, "mean_interband_ε2_from_800_to_2500_nm": 9.9}, "structure": {"cell": {"a": 5.541, "b": 4.618, "c": 8.562, "beta": 100.78}, "sites": [["Sr", "2e", 0.2136, 0.25, 0.4339], ["Sr", "2e", 0.7249, 0.25, 0.9203], ["Rh", "2e", 0.1867, 0.25, 0.7705], ["As", "2e", 0.6786, 0.25, 0.2702]], "relaxed_in": "r²SCAN+rVV10", "starting_structure": "a calculated one from the Alexandria database"}, "ground_state": {"method": "r²SCAN+rVV10", "program": "dft", "energy_above_hull_meV_per_atom": 132, "magnetic_order": "none"}, "notes_on_the_results": {"notes": ["In this method it is a semimetal, whose few free carriers depend on how the Fermi level is smeared. Their plasma energy comes out about 0.9 eV (1.4 along b, 0.6 at 21° from a and 0.4 at 31° from c), which is too rough to count as a value, and the plasmon gets none either.", "Up to 8 eV, the mean ε₂ of the transitions between bands has local peaks of 18 at 1.6 eV, 7.6 at 4.0 eV and 6.8 at 4.9 eV. It is already over 1 at 0.3 eV, the lowest energy that is looked at, so no onset is given.", "At 633 nm, by axis, ε is −2.8 + 14i along b, 4.2 + 13i at 9° from c and 11 + 12i nearly perpendicular to the bc plane. Depending on the polarisation, the reflectance runs from 39 to 52%, a contrast of 13 points.", "Between 0.5 and 5 eV, a small sphere of it in water absorbs with its most prominent peak at 4.35 eV, where its cross-section for each volume is 58 μm² per μm³ and ε is −0.97 + 4.8i for the polarisation that absorbs most. The sphere's plasmon needs ε₁ near −3.5 and a small ε₂.", "From 4.96 eV to 7.49 eV, ε₁ is negative for one polarisation and positive for another, and that is the widest of several such stretches. But to count as hyperbolic it has to be larger in size than ε₂ in both, and no such range is 0.05 eV wide. Within that stretch it comes nearest at 5.28 eV, where ε is −2.8 + 6.4i at 25° from a and 2.1 + 4.7i at 35° from c.", "The remaining notes are on the crystal's structure and ground state.", "The ground state's bands, in r²SCAN+rVV10, touch or overlap only slightly, and that functional can close a real gap."]}, "run_times": {"this_property": ["r²SCAN+rVV10 single point with independent-particle optics (8 atoms, 288 k-points, 144-point k-mesh for the optics, 142 bands, k·p interpolation between the k-points): 60 s on 16 vCPUs (Intel Xeon)."]}}